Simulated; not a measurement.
{"property": "binding energies and charge levels of a defect pair", "host": "4H-SiC", "formula": "SiC", "space_group": "P6_3mc", "defect": "a vacancy of C next to a vacancy of C", "symbol": "v_C–v_C", "method": "The defects' values and the gaps are calculated by DFT, and not measured. The main ones are the hybrid HSE06's, with r²SCAN's beside them where those were obtained. The program is the DFT code, a plane-wave PAW code, at 420 eV, with one mean-value k-point in each supercell. In every functional the cell is held at r²SCAN's lattice, and the host's sites and the distances between them are r²SCAN's. At each charge r²SCAN relaxed many starts in the small cell (sites, bonds made or broken, spins and random moves), and the best of those in the main cell. HSE06 then relaxed the best few at the charges that might be stable, with further starts where a carrier might settle on one atom. In the main cell the lowest states' energies add r²SCAN's change from that k-point to a 2×2×2 mesh. Charged cells have Kumagai and Oba's correction (Phys. Rev. B 89, 195205), by our own code, with the static permittivity. Band edges are the perfect crystal's in the same functional, a hybrid's from a coarse mesh plus r²SCAN's change to a fine one, and they aren't shifted to the measured gap. As a check of the size, r²SCAN's lowest structures were relaxed again in the large cell. There is no spin–orbit coupling, dispersion term or vibrational energy. Each run's spin is collinear and fixed. Open shells with no net spin were tried only on dangling bonds in a covalent crystal, or where some moments had turned over by themselves. Holes on separate anions were mostly tried only with parallel spins, so their net spin is undecided.", "known_error": "Against 60 measured levels of pairs, most of them in Si and none a deep one in an oxide, this method's HSE06 missed by 0.09 eV on average and by at most 0.42, so close levels or spins may be in the wrong order, and 14 of the 60 came out metastable or at or beyond a band's edge. Against 18 measured binding energies HSE06 missed by 0.21 eV on average and by at most 0.74, nearly always binding too strongly. Other functionals' values weren't checked against measurements. Levels in wide-gap oxides and nitrides are probably less sure, since they move with the share of exact exchange. The large cell moved about 95% of r²SCAN's levels and bindings by 0.09 eV or less, though it tends to move a layered host's further. Searching 61 defects again, with three times the random moves, found a lower state in HSE06 for 5 of them, by 0.2 to 0.5 eV, and at 7 of 183 stable charges.", "definitions": "The two parts are nearest neighbours of their kinds of site, and an interstitial lies beside its partner or on an atom beside it. A binding energy is the separate parts' energy less the pair's, so it's positive where they attract. At a fixed charge the parts share it in the cheapest way that their counted states allow, which may leave a hole (h⁺) or an electron (e⁻) to the crystal. At a given Fermi level each has its own stable charge, and electrons come and go at that level. A neutral defect is the lowest of its neutral state and its charged ones with their carriers given to the crystal, at the band's edge or self-trapped. Each charge has the lowest sites, shape and spin that were found for it, so a level may join states on unlike sites. Levels are thermodynamic. Stable charges, structures and unlabelled values are HSE06's. A level at or just beyond an edge is of a localised state, and may lie inside the real gap, above all where HSE06's is too narrow. Another functional's values are for the same charges, from its own valence band, and may lie outside its own gap. They're left out where no such state was obtained in it, or its lowest isn't counted. A state isn't counted if a carrier has over 30% of its weight spread on the far half of the atoms, so shallow, hydrogen-like levels are missing, and such a donor or acceptor shows as charged across the gap. Nor is one in which the host breaks down at an extreme charge, by joining its anions with more holes than the parts bring or by further atoms leaving their sites, though most that have a milder charge's shape do count, as do most pairs with v_O at +2. Such states weren't searched in full. A state's energy is its cell's less the perfect cell's, with its electrons exchanged at the valence band's top and no reservoir for its atoms. Its nearest atoms are in Å from its middle. An atom's moment is the spin in its share of the cell, which can be a neighbour's dangling bond's. A small v is a vacancy.", "notes_with_values_in_HSE06_unless_they_name_another_method": [], "band_gap_eV": {"HSE06": 3.14, "r2SCAN": 2.6}, "binding_energies": {"at_fixed_charge": [{"reaction": "v_C(+2) + v_C(+2) → v_C–v_C(+4)", "binding_eV": {"HSE06": -1.39, "r2SCAN": -1.41, "r2SCAN_in_the_large_cell": -1.4}}, {"reaction": "v_C(+1) + v_C(+2) → v_C–v_C(+3)", "binding_eV": {"HSE06": -0.1, "r2SCAN": -0.13, "r2SCAN_in_the_large_cell": -0.12}}, {"reaction": "v_C(+1) + v_C(+1) → v_C–v_C(+2)", "binding_eV": {"HSE06": 1.12, "r2SCAN": 0.97, "r2SCAN_in_the_large_cell": 0.98}}, {"reaction": "v_C(0) + v_C(+1) → v_C–v_C(+1)", "binding_eV": {"HSE06": 1.58, "r2SCAN": 1.57, "r2SCAN_in_the_large_cell": 1.54}}, {"reaction": "v_C(0) + v_C(0) → v_C–v_C(0)", "binding_eV": {"HSE06": 1.66, "r2SCAN": 1.72, "r2SCAN_in_the_large_cell": 1.64}}, {"reaction": "v_C(-1) + v_C(0) → v_C–v_C(-1)", "binding_eV": {"HSE06": 2.01, "r2SCAN": 2.02, "r2SCAN_in_the_large_cell": 1.98}}, {"reaction": "v_C(-1) + v_C(-1) → v_C–v_C(-2)", "binding_eV": {"HSE06": 1.93, "r2SCAN": 1.85, "r2SCAN_in_the_large_cell": 1.86}}], "by_fermi_level_in_HSE06": [{"fermi_level": "the valence band's top", "reaction": "v_C(+2) + v_C(+2) → v_C–v_C(+4)", "binding_eV": {"HSE06": -1.39}}, {"fermi_level": "mid-gap", "reaction": "v_C(+2) + v_C(+2) + 3 e⁻ → v_C–v_C(+1)", "binding_eV": {"HSE06": 1.22}}, {"fermi_level": "the conduction band's bottom", "reaction": "v_C(-2) + v_C(-2) → v_C–v_C(-2) + 2 e⁻", "binding_eV": {"HSE06": 1.12}}], "between_neutral_defects_in_HSE06": {"binding_eV": {"HSE06": 1.66}, "with_their_carriers_in_the_crystal": []}, "further_apart_in_r2SCAN": {"charge": 0, "about": "Some pairings beyond nearest neighbours, on the nearest pair's kinds of site, each relaxed once at its spin, with no search. A negative energy means that it's bound more strongly.", "pairings": [{"sites_apart_Å": 4.35, "energy_above_the_nearest_pair_eV": {"r2SCAN": 1.72}}, {"sites_apart_Å": 4.35, "energy_above_the_nearest_pair_eV": {"r2SCAN": 1.87}}, {"sites_apart_Å": 4.35, "energy_above_the_nearest_pair_eV": {"r2SCAN": 1.95}}, {"sites_apart_Å": 4.35, "energy_above_the_nearest_pair_eV": {"r2SCAN": 1.99}}, {"sites_apart_Å": 4.36, "energy_above_the_nearest_pair_eV": {"r2SCAN": 1.79}}, {"sites_apart_Å": 4.36, "energy_above_the_nearest_pair_eV": {"r2SCAN": 1.84}}, {"sites_apart_Å": 4.36, "energy_above_the_nearest_pair_eV": {"r2SCAN": 1.85}}]}}, "stable_charges_in_HSE06": [4, 3, 2, 1, 0, -1, -2], "charge_transition_levels": [{"transition": "(+4/+3)", "above_valence_band_eV": {"HSE06": 0.37, "r2SCAN": -0.08, "r2SCAN_in_the_large_cell": -0.07}, "below_conduction_band_in_HSE06_eV": 2.77}, {"transition": "(+3/+2)", "above_valence_band_eV": {"HSE06": 0.44, "r2SCAN": 0.11, "r2SCAN_in_the_large_cell": 0.12}, "below_conduction_band_in_HSE06_eV": 2.7}, {"transition": "(+2/+1)", "above_valence_band_eV": {"HSE06": 1.28, "r2SCAN": 0.84, "r2SCAN_in_the_large_cell": 0.86}, "below_conduction_band_in_HSE06_eV": 1.86}, {"transition": "(+1/0)", "above_valence_band_eV": {"HSE06": 1.67, "r2SCAN": 1.29, "r2SCAN_in_the_large_cell": 1.32}, "below_conduction_band_in_HSE06_eV": 1.47}, {"transition": "(0/-1)", "above_valence_band_eV": {"HSE06": 2.37, "r2SCAN": 1.93, "r2SCAN_in_the_large_cell": 1.93}, "below_conduction_band_in_HSE06_eV": 0.77}, {"transition": "(-1/-2)", "above_valence_band_eV": {"HSE06": 2.8, "r2SCAN": 2.41, "r2SCAN_in_the_large_cell": 2.39}, "below_conduction_band_in_HSE06_eV": 0.34}], "parts_alone": {"v_C": {"stable_charges_in_HSE06": [2, 1, 0, -1, -2], "charge_transition_levels": [{"transition": "(+2/+1)", "above_valence_band_eV": {"HSE06": 1.66, "r2SCAN": 1.21, "r2SCAN_in_the_large_cell": 1.21}, "below_conduction_band_in_HSE06_eV": 1.48}, {"transition": "(+1/0)", "above_valence_band_eV": {"HSE06": 1.75, "r2SCAN": 1.45, "r2SCAN_in_the_large_cell": 1.42}, "below_conduction_band_in_HSE06_eV": 1.39}, {"transition": "(0/-1)", "above_valence_band_eV": {"HSE06": 2.72, "r2SCAN": 2.23, "r2SCAN_in_the_large_cell": 2.26}, "below_conduction_band_in_HSE06_eV": 0.42}, {"transition": "(-1/-2)", "above_valence_band_eV": {"HSE06": 2.74, "r2SCAN": 2.35, "r2SCAN_in_the_large_cell": 2.34}, "below_conduction_band_in_HSE06_eV": 0.4}]}}, "states": [{"method": "HSE06, with r²SCAN's change to the finer mesh in its energy", "charge": 4, "stable_for_fermi_levels_eV": [0.0, 0.37], "net_spin_μB": 0, "structure": "A 4-fold site of C is empty. A 4-fold site of C is empty. The two empty sites are 3.08 Å apart.", "energy_eV": {"HSE06": 506.302}, "of_which_Kumagai_Oba_correction_eV": 1.999, "nearest_atoms": ["Si 0.01 -0.86 0.63", "Si 1.53 1.90 0.69", "Si -1.53 1.90 0.68", "Si 3.24 -0.99 0.71", "Si -3.25 -0.99 0.71", "Si -1.54 -0.01 -2.11", "Si 1.54 -0.01 -2.12"], "next_state_found": {"method": "HSE06, with r²SCAN's change to the finer mesh in its energy", "higher_by_eV": {"HSE06": 0.05}, "net_spin_μB": 0, "structure": "A 4-fold site of C is empty. A 4-fold site of C is empty. The two empty sites are 3.09 Å apart."}}, {"method": "HSE06, with r²SCAN's change to the finer mesh in its energy", "charge": 3, "stable_for_fermi_levels_eV": [0.37, 0.44], "net_spin_μB": 1, "structure": "A 4-fold site of C is empty. A 4-fold site of C is empty. The two empty sites are 3.08 Å apart. Its largest moments, in μB, are 0.25 on Si, 0.19 on Si and 0.15 on Si.", "energy_eV": {"HSE06": 506.674}, "of_which_Kumagai_Oba_correction_eV": 1.074, "nearest_atoms": ["Si 0.04 0.84 0.61", "Si -1.55 -1.84 0.66", "Si 1.54 -1.86 0.67", "Si -3.18 0.92 0.66", "Si 3.18 0.93 0.67", "Si -1.56 0.01 -2.03", "Si 1.54 0.01 -2.06"], "next_state_found": {"method": "HSE06, with r²SCAN's change to the finer mesh in its energy", "higher_by_eV": {"HSE06": 0.14}, "net_spin_μB": 1, "structure": "A 4-fold site of C is empty. A 4-fold site of C is empty. The two empty sites are 3.08 Å apart. Its largest moments, in μB, are 0.25 on Si, 0.17 on Si and 0.15 on Si."}}, {"method": "HSE06, with r²SCAN's change to the finer mesh in its energy", "charge": 2, "stable_for_fermi_levels_eV": [0.44, 1.28], "net_spin_μB": 0, "structure": "A 4-fold site of C is empty. A 4-fold site of C is empty. The two empty sites are 3.09 Å apart. Of the host's other atoms, these have drawn together: Si–Si from 3.08 to 2.41 Å.", "energy_eV": {"HSE06": 507.116}, "of_which_Kumagai_Oba_correction_eV": 0.41, "nearest_atoms": ["Si -0.01 0.50 -1.18", "Si 0.00 -0.86 1.94", "Si -1.59 1.79 1.95", "Si 1.59 1.79 1.95", "Si -1.60 -1.78 -0.53", "Si 1.62 -1.81 -0.53", "Si 0.00 -0.71 -3.26"], "next_state_found": {"method": "HSE06, with r²SCAN's change to the finer mesh in its energy", "higher_by_eV": {"HSE06": 0.02}, "net_spin_μB": 0, "structure": "A 4-fold site of C is empty. A 4-fold site of C is empty. The two empty sites are 3.08 Å apart. Of the host's other atoms, these have drawn together: Si–Si from 3.08 to 2.41 Å."}}, {"method": "HSE06, with r²SCAN's change to the finer mesh in its energy", "charge": 1, "stable_for_fermi_levels_eV": [1.28, 1.67], "net_spin_μB": 1, "structure": "A 4-fold site of C is empty. A 4-fold site of C is empty. The two empty sites are 3.09 Å apart. Of the host's other atoms, these have drawn together: Si–Si from 3.08 to 2.38 Å. Its largest moments, in μB, are 0.25 on Si, 0.22 on Si and 0.10 on Si.", "energy_eV": {"HSE06": 508.401}, "of_which_Kumagai_Oba_correction_eV": 0.045, "nearest_atoms": ["Si -0.01 0.32 -1.12", "Si 0.01 -0.88 1.93", "Si -1.59 -1.69 -0.57", "Si 1.61 -1.71 -0.57", "Si -1.58 1.78 1.94", "Si 1.58 1.77 1.95", "Si 0.00 -0.75 -3.24"], "next_state_found": {"method": "HSE06, with r²SCAN's change to the finer mesh in its energy", "higher_by_eV": {"HSE06": 0.03}, "net_spin_μB": 1, "structure": "A 4-fold site of C is empty. A 4-fold site of C is empty. The two empty sites are 3.08 Å apart. Of the host's other atoms, these have drawn together: Si–Si from 3.08 to 2.37 Å. Its largest moments, in μB, are 0.25 on Si, 0.21 on Si and 0.10 on Si."}}, {"method": "HSE06, with r²SCAN's change to the finer mesh in its energy", "charge": 0, "stable_for_fermi_levels_eV": [1.67, 2.37], "net_spin_μB": 0, "structure": "A 4-fold site of C is empty. A 4-fold site of C is empty. The two empty sites are 3.08 Å apart. Of the host's other atoms, these have drawn together: Si–Si from 3.08 to 2.33 Å, Si–Si from 3.08 to 2.44 Å and Si–Si from 3.08 to 2.44 Å.", "energy_eV": {"HSE06": 510.07}, "of_which_Kumagai_Oba_correction_eV": 0, "nearest_atoms": ["Si -0.15 0.99 0.42", "Si 2.19 0.39 0.74", "Si 0.61 1.30 -1.87", "Si -2.31 -2.27 0.61", "Si 0.79 -2.28 0.63", "Si 0.68 3.15 0.71", "Si -0.77 -1.36 -1.95"], "next_state_found": {"method": "HSE06, with r²SCAN's change to the finer mesh in its energy", "higher_by_eV": {"HSE06": 0.03}, "net_spin_μB": 0, "structure": "A 4-fold site of C is empty. A 4-fold site of C is empty. The two empty sites are 3.09 Å apart. Of the host's other atoms, these have drawn together: Si–Si from 3.08 to 2.33 Å, Si–Si from 3.08 to 2.43 Å and Si–Si from 3.08 to 2.44 Å."}}, {"method": "HSE06, with r²SCAN's change to the finer mesh in its energy", "charge": -1, "stable_for_fermi_levels_eV": [2.37, 2.8], "net_spin_μB": 1, "structure": "A 4-fold site of C is empty. A 4-fold site of C is empty. The two empty sites are 3.08 Å apart. Of the host's other atoms, these have drawn together: Si–Si from 3.08 to 2.33 Å, Si–Si from 3.08 to 2.44 Å and Si–Si from 3.08 to 2.45 Å. Its largest moments, in μB, are 0.37 on Si and 0.10 on Si.", "energy_eV": {"HSE06": 512.442}, "of_which_Kumagai_Oba_correction_eV": 0.276, "nearest_atoms": ["Si 0.76 -0.60 0.41", "Si -1.54 1.72 0.50", "Si -1.52 0.11 -1.83", "Si 1.43 1.72 0.72", "Si 1.44 -0.09 -1.88", "Si 3.04 -0.98 0.70", "Si -3.14 -0.88 0.64"], "next_state_found": {"method": "HSE06, with r²SCAN's change to the finer mesh in its energy", "higher_by_eV": {"HSE06": 0.08}, "net_spin_μB": 1, "structure": "A 4-fold site of C is empty. A 4-fold site of C is empty. The two empty sites are 3.08 Å apart. Of the host's other atoms, these have drawn together: Si–Si from 3.08 to 2.42 Å, Si–Si from 3.08 to 2.35 Å and Si–Si from 3.08 to 2.43 Å. Its largest moments, in μB, are 0.37 on Si and 0.12 on Si."}}, {"method": "HSE06, with r²SCAN's change to the finer mesh in its energy", "charge": -2, "stable_for_fermi_levels_eV": [2.8, 3.14], "net_spin_μB": 0, "structure": "A 4-fold site of C is empty. A 4-fold site of C is empty. The two empty sites are 3.08 Å apart. Of the host's other atoms, these have drawn together: Si–Si from 3.08 to 2.34 Å, Si–Si from 3.08 to 2.44 Å and Si–Si from 3.08 to 2.43 Å.", "energy_eV": {"HSE06": 515.24}, "of_which_Kumagai_Oba_correction_eV": 0.858, "nearest_atoms": ["Si -0.15 0.96 0.38", "Si 0.49 -2.14 0.47", "Si -2.18 -2.29 0.72", "Si -0.59 -1.33 -1.84", "Si 2.19 0.36 0.71", "Si 0.66 1.30 -1.90", "Si 0.67 3.12 0.69"], "next_state_found": {"method": "HSE06, with r²SCAN's change to the finer mesh in its energy", "higher_by_eV": {"HSE06": 0.07}, "net_spin_μB": 0, "structure": "A 4-fold site of C is empty. A 4-fold site of C is empty. The two empty sites are 3.08 Å apart. Of the host's other atoms, these have drawn together: Si–Si from 3.08 to 2.34 Å, Si–Si from 3.08 to 2.46 Å and Si–Si from 3.08 to 2.45 Å."}}, {"method": "HSE06, with r²SCAN's change to the finer mesh in its energy", "charge": -3, "stable_for_fermi_levels_eV": null, "net_spin_μB": 1, "structure": "A 4-fold site of C is empty. A 4-fold site of C is empty. The two empty sites are 3.08 Å apart. Of the host's other atoms, these have drawn together: Si–Si from 3.08 to 2.34 Å, Si–Si from 3.08 to 2.46 Å and Si–Si from 3.08 to 2.43 Å. Its largest moments, in μB, are 0.14 on Si, 0.12 on Si and 0.10 on Si.", "energy_eV": {"HSE06": 518.922}, "of_which_Kumagai_Oba_correction_eV": 1.76}], "search": {"charges_tried": [-4, -3, -2, -1, 0, 1, 2, 3, 4, 5, 6], "r2SCAN_relaxations_in_the_small_cell": 574, "r2SCAN_relaxations_in_the_main_cell": 108, "HSE06_relaxations": 46}, "host_crystal": {"lattice": "relaxed in r²SCAN", "primitive_cell_Å": ["3.0775 0.0000 0.0000", "-1.5388 2.6652 0.0000", "0.0000 0.0000 10.0765"], "atoms_Å": ["Si 0.0000 0.0000 10.0762", "Si 0.0000 0.0000 5.0380", "Si 0.0000 1.7768 2.5194", "Si 1.5388 0.8884 7.5577", "C 0.0000 0.0000 1.8885", "C 0.0000 0.0000 6.9268", "C 0.0000 1.7768 4.4143", "C 1.5388 0.8884 9.4526"], "static_permittivity_in_r2SCAN_xx_yy_zz": [9.7, 9.7, 10.4], "supercells": {"small": {"atoms": 96, "nearest_image_Å": 10.7}, "main": {"atoms": 160, "nearest_image_Å": 12.3, "matrix": [[0, 4, 0], [2, -1, -1], [-5, -2, 0]], "k_point": [0.188, 0.145, 0.25]}, "large": {"atoms": 320, "nearest_image_Å": 15.9}}}, "run_times": ["search of many r²SCAN relaxations, four at a time, in the small cell, 14 runs (94 to 95 atoms): 571 to 1,222 s each on 16 vCPUs (AMD EPYC).", "r²SCAN relaxation, in the main cell, 116 runs: 24 to 130 s each on 8 vCPUs (AMD EPYC).", "HSE06 band edges, in the primitive cell (8 atoms): 8 s on 32 vCPUs (AMD EPYC).", "r²SCAN band edges, in the primitive cell, 2 runs (8 atoms): 6 to 10 s each on 32 vCPUs (AMD EPYC).", "HSE06 relaxation, in the main cell, 47 runs: 5 to 16 s each on one H100.", "r²SCAN single point, in the main cell on 2×2×2 k-points, 63 runs: 22 to 98 s each on 16 vCPUs (AMD EPYC).", "r²SCAN single point, in the main cell, 23 runs: 19 to 50 s each on 8 vCPUs (AMD EPYC).", "r²SCAN relaxation, in the large cell: 31 s on 32 vCPUs (AMD EPYC).", "r²SCAN relaxation, in the large cell, 7 runs: 5 to 7 s each on one H100."]}